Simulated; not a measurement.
{"formula": "MgZn2(AsO4)2", "space_group": "P2_1/c", "property": "point defect", "of": {"defect": "V on Mg's site"}, "method": {"name": "HSE06 supercell at one k-point, with the atoms held where r²SCAN left them after a search in PBEsol, and corrected for its size", "program": "VASP 6.6.1, with our DFT code for the band gap and the permittivities, and pydefect 0.10.1 for the correction", "known_error": "Twelve levels of V to Ni in five semiconductors, none an oxide or halide, lay 0.2 eV too near the valence band on average and up to 0.75."}, "notes": ["Charges from +3 to −3 were calculated, in a supercell of 78 atoms whose images lie 9.9 Å apart. There, at one mean-value k-point, away from Γ, VASP relaxed 42 defect structures with PBEsol, and then, with r²SCAN, the best at each charge that the defect held. A relaxation stops, often at its first step in the second functional, once it is predicted to gain under 4 meV more in the first or 8 meV in the second, and that gain is counted. One that runs out of steps may have up to 50 meV left. The size correction (after Kumagai and Oba) uses a static permittivity of 6.4 to 8.3 by axis.", "Only the nearest neighbours are listed, so longer bonds may be left out.", "The remaining notes are on the crystal's structure and ground state.", "The gap in r²SCAN is typically 20 to 30% too narrow, by our tests."], "caution": "Some of these results are doubtful; see the notes after them.", "values": {"host_band_gap_eV": 4.89, "stable_charges": [2, 1, 0], "transition_levels": [{"charges": "+2/+1", "above_valence_band_eV": 1.26, "below_conduction_band_eV": 3.63}, {"charges": "+1/0", "above_valence_band_eV": 3.57, "below_conduction_band_eV": 1.32}]}, "structure": {"cell": {"a": 5.296, "b": 8.401, "c": 8.871, "beta": 119.76}, "sites": [["Mg", "2a", 0, 0, 0], ["Zn", "4e", 0.0175, 0.1388, 0.6127], ["As", "4e", 0.3536, 0.6939, 0.3062], ["O", "4e", 0.1762, 0.6278, 0.7436], ["O", "4e", 0.2132, 0.5668, 0.1357], ["O", "4e", 0.2753, 0.6365, 0.4595], ["O", "4e", 0.2847, 0.1982, 0.1155]], "relaxed_in": "r²SCAN", "starting_structure": "a calculated one from the Materials Project"}, "ground_state": {"method": "r²SCAN", "program": "our DFT code", "energy_above_hull_meV_per_atom": 0, "magnetic_order": "none"}, "notes_on_the_results": {"notes": ["VASP then ran HSE06 on seven of the defect's structures and on the perfect cell, with the atoms held. Those are the states that were stable in r²SCAN or might become so, with any other spin that lay lowest in PBEsol but that neither of the two could hold, and the hybrid hasn't tested any other charge. The valence-band top is the perfect cell's highest level, moved by r²SCAN's step from its k-point to the true top, and the gap of 4.9 eV is HSE06's by our DFT code.", "As the Fermi level rises through the gap, the defect's charge goes from +2 to +1, then 0. (+2/+1) lies 1.26 eV above the valence-band top and 3.63 eV below the conduction-band bottom. (+1/0) lies 3.57 eV above the valence-band top and 1.32 eV below the conduction-band bottom. No negative state was found to be stable in the gap (though the crossing (0/−1) lies only 0.08 eV inside the conduction band).", "Counting from the valence-band top, the study from r²SCAN's energies, in the same gap, has (+3/+2) at 0.51 eV; (+2/+1) at 1.72 eV; (+1/0) at 3.64 eV; (0/−2) at 4.54 eV.", "At a charge of +2, with one unpaired electron and 88% of the atoms' spin on one V, it has 6 O at 1.82 to 2.06 Å, where Mg had 6 O at 2.02 to 2.17 Å. At a charge of +1, with two unpaired electrons and 95% of the atoms' spin on one V, it has 6 O at 2.00 to 2.06 Å, where Mg had 6 O at 2.02 to 2.17 Å. At a charge of 0, with three unpaired electrons and 97% of the atoms' spin on one V, it has 6 O at 2.09 to 2.16 Å, where Mg had 6 O at 2.02 to 2.17 Å.", "At a charge of −2, HSE06 leaves a force of 1.0 eV/Å, net of any in the perfect cell, on an atom of a localised state that misses being stable by 0.24 eV, so that state might gain up to some tenths of an eV by relaxing.", "At a charge of +1 at least one starting structure didn't settle, or rearranged the whole cell, and is left out. Where V has a partly filled d or f shell, its levels are less sure, since its structures and spins come from semilocal functionals, and a hybrid too can misplace such a shell.", "HSE06 often makes so wide a gap too narrow, by a few tenths of an eV or, in the widest, by over 2 eV, so levels may lie further from one edge or both than is given, and one just inside the true gap may be missed."]}, "run_times": {"this_property": ["Our DFT code, r²SCAN single point (26 atoms, 36 k-points): 28 s on 4 vCPUs (Intel Xeon).", "Our DFT code, HSE06 single point with band energies (26 atoms, 20 k-points, bands at 4 k-points): 2.4 min on 16 vCPUs (Intel Xeon).", "Our DFT code, r²SCAN single point with band energies (26 atoms, 60 k-points, bands at 4 k-points): 6 s on 16 vCPUs (AMD EPYC).", "Our DFT code, r²SCAN DFPT Γ-point phonons, permittivity and Born charges with their ground state (26 atoms, 36 k-points, further k-points of its own for the field's response): 1.9 min on 16 vCPUs (Intel Xeon).", "pydefect, finite-size charge corrections, 50 runs: 1 to 4 s each on 4 vCPUs, summing to 2.1 min.", "Its runs, timed or not, include those on the perfect crystal, and the semilocal search for the defect's structures."]}}